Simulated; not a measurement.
{"series": "Si(CH3)(OH)* → CH3* + SiOH*, on the clean faces of conductors", "what_changes": "the face", "about": "These values are gathered from the members' own records, and the series may have further members that aren't given here. A pair of members is compared in the methods that have both. The methods disagree on it if two put it in opposite orders, each by more than any stated margin, and it's otherwise too close to tell if one is within that margin. Signs are counted likewise. A percentage is null where the mean size is within the margin. Agreement between methods doesn't show that they're right.", "quantities": [{"quantity": "the reaction's energy, in eV", "methods_and_checks": ["Plane-wave PAW DFT. rev-vdW-DF2 made the structures and vibrations, from starts that learned potentials proposed, and r²SCAN+rVV10, optB88-vdW and RPBE are single points on those structures. optB88-vdW is close kin to rev-vdW-DF2, so their agreement shows little, and RPBE has no dispersion, so it binds large fragments too weakly. A star marks what is adsorbed. Each fragment is alone in its cell on a clean face, where a film that grows is crowded and rough. Energies are electronic, with no zero-point energy unless they say so. Against 9 binding energies of H, O and small molecules on Ru, Rh and Ir, derived from measurements, the mean absolute error was 0.33 eV (29% of the mean size) in rev-vdW-DF2, 0.49 (43%) in r²SCAN+rVV10, 0.33 (29%) in optB88-vdW and 0.29 (25%) in RPBE. In rev-vdW-DF2, all of them were too strong. RPBE's error is mostly that of NH₃ and two alkanes, which it binds too weakly or not at all. In rev-vdW-DF2, 7 differences between them of over 0.2 eV (0.61 on average) were 25% off, and 100% had the right sign. So rev-vdW-DF2 missed our pass mark (0.2 eV and 25%, with differences under 50% off and 85% right in sign). Trends between faces are barely tested. No measured case had a halogen, a precursor or a large ligand, or was on Mo or a compound."], "members": [{"member": "Mo(110)", "rev-vdW-DF2": -0.46, "r²SCAN+rVV10": -0.53, "optB88-vdW": -0.37, "RPBE": -0.44}, {"member": "Ru(0001)", "rev-vdW-DF2": -0.3, "r²SCAN+rVV10": -0.35, "optB88-vdW": -0.17, "RPBE": -0.11}, {"member": "W(110)", "rev-vdW-DF2": -0.56, "r²SCAN+rVV10": -0.74, "optB88-vdW": -0.44, "RPBE": -0.47}], "agreement": {"margin": 0.05, "all methods but RPBE": {"on_each_member's_sign": {"agree": 3, "disagree": 0}, "on_each_pair's_order": {"agree": 3, "disagree": 0}}, "all methods": {"on_each_member's_sign": {"agree": 3, "disagree": 0}, "on_each_pair's_order": {"agree": 2, "disagree": 0, "too_close_to_tell": 1}}, "r²SCAN+rVV10 against rev-vdW-DF2": {"on_each_member's_sign": {"agree": 3, "disagree": 0}, "on_each_pair's_order": {"agree": 3, "disagree": 0}, "mean_difference": -0.1, "mean_absolute_difference_as_percent_of_the_mean_size": 22.7, "mean_absolute_difference_in_changes_between_members_as_percent_of_their_mean_size": 50.0}, "optB88-vdW against rev-vdW-DF2": {"on_each_member's_sign": {"agree": 3, "disagree": 0}, "on_each_pair's_order": {"agree": 3, "disagree": 0}, "mean_difference": 0.113, "mean_absolute_difference_as_percent_of_the_mean_size": 25.8, "mean_absolute_difference_in_changes_between_members_as_percent_of_their_mean_size": 15.4}, "RPBE against rev-vdW-DF2": {"on_each_member's_sign": {"agree": 3, "disagree": 0}, "on_each_pair's_order": {"agree": 2, "disagree": 0, "too_close_to_tell": 1}, "mean_difference": 0.1, "mean_absolute_difference_as_percent_of_the_mean_size": 22.7, "mean_absolute_difference_in_changes_between_members_as_percent_of_their_mean_size": 65.4}}}, {"quantity": "the barrier, as the rise from the reactants to the highest of them, the top and the products, in eV", "methods_and_checks": ["Plane-wave PAW DFT. rev-vdW-DF2 made the structures and vibrations, from starts that learned potentials proposed, and r²SCAN+rVV10, optB88-vdW and RPBE are single points on those structures. optB88-vdW is close kin to rev-vdW-DF2, so their agreement shows little, and RPBE has no dispersion, so it binds large fragments too weakly. A star marks what is adsorbed. Each fragment is alone in its cell on a clean face, where a film that grows is crowded and rough. Energies are electronic, with no zero-point energy unless they say so. Against 15 barriers of small molecules on Ru, Rh, Ir and NiAl, derived from measurements (three are those of functionals that match molecular beams, one of them RPBE), the mean absolute error was 0.41 eV (46% of the mean size) in rev-vdW-DF2, 0.50 (55%) in r²SCAN+rVV10, 0.35 (39%) in optB88-vdW and 0.16 (18%) in RPBE. On average rev-vdW-DF2 put the 7 from the gas 0.56 eV (77%) too low, the 5 splittings on the surface 0.29 eV (31%) too low and the 3 recombinations 0.28 eV (22%) too high. In rev-vdW-DF2, 29 differences between them of over 0.2 eV (0.87 on average) were 58% off, and 86% had the right sign. So rev-vdW-DF2 missed our pass mark (0.2 eV and 25%, with differences under 50% off and 85% right in sign). RPBE met it. Trends between faces are barely tested. No measured case had a halogen, a precursor or a large ligand, or was on Mo or a silicide."], "members": [{"member": "Mo(110)", "rev-vdW-DF2": 0.58, "r²SCAN+rVV10": 0.57, "optB88-vdW": 0.63, "RPBE": 0.55}, {"member": "Ru(0001)", "rev-vdW-DF2": 0.4, "r²SCAN+rVV10": 0.37, "optB88-vdW": 0.46, "RPBE": 0.49}, {"member": "W(110)", "rev-vdW-DF2": 0.58, "r²SCAN+rVV10": 0.53, "optB88-vdW": 0.64, "RPBE": 0.64}], "agreement": {"margin": 0.05, "all methods but RPBE": {"on_each_member's_sign": {"agree": 3, "disagree": 0}, "on_each_pair's_order": {"agree": 2, "disagree": 0, "too_close_to_tell": 1}}, "all methods": {"on_each_member's_sign": {"agree": 3, "disagree": 0}, "on_each_pair's_order": {"agree": 2, "disagree": 0, "too_close_to_tell": 1}}, "r²SCAN+rVV10 against rev-vdW-DF2": {"on_each_member's_sign": {"agree": 3, "disagree": 0}, "on_each_pair's_order": {"agree": 2, "disagree": 0, "too_close_to_tell": 1}, "mean_difference": -0.03, "mean_absolute_difference_as_percent_of_the_mean_size": 5.8, "mean_absolute_difference_in_changes_between_members_as_percent_of_their_mean_size": 22.2}, "optB88-vdW against rev-vdW-DF2": {"on_each_member's_sign": {"agree": 3, "disagree": 0}, "on_each_pair's_order": {"agree": 2, "disagree": 0, "too_close_to_tell": 1}, "mean_difference": 0.0567, "mean_absolute_difference_as_percent_of_the_mean_size": 10.9, "mean_absolute_difference_in_changes_between_members_as_percent_of_their_mean_size": 5.6}, "RPBE against rev-vdW-DF2": {"on_each_member's_sign": {"agree": 3, "disagree": 0}, "on_each_pair's_order": {"agree": 2, "disagree": 0, "too_close_to_tell": 1}, "mean_difference": 0.04, "mean_absolute_difference_as_percent_of_the_mean_size": 11.5, "mean_absolute_difference_in_changes_between_members_as_percent_of_their_mean_size": 66.7}}}]}